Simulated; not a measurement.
{"material": "amorphous NbScO₄ on GaN", "family": "amorphous insulators on GaN and silicon carbide", "design": {"channel": "GaN", "host": "Sc", "guest": "Nb", "share": 0.5, "nitrogen": 0}, "what": "one cell of amorphous NbScO₄", "formula": "Nb17Sc17O68", "method": "Quenched from the melt with the learned potential PET-MAD, which also gave the vibrations, and relaxed with its cell in r²SCAN (our DFT code). The gap with vibrations is from one snapshot, so its difference from the gap at rest is noisy. A gap is at Γ. It passes over one filled level for every 20 anions, and up to as many empty ones that are spread over fewer than ten atoms. The number of empty levels that are passed over is 0 in r²SCAN, 0 in HSE06, and in dielectric-dependent PBE0 0 at rest and 2 in the snapshot. So those four gaps may not all end on the same level. With no empty level passed over in each, and the same filled ones, the gaps would be 3.62, 4.66, 5.41 and 5.03 eV. Our DFT code is version 0.2.0, and VASP is version 6.6.1, in our patched build r10. PET-MAD gives forces in two ways, as the gradient of its energy and by a quicker direct prediction, which needn't agree with it. This cell was quenched with the gradient, and the glasses in the method's own check against measurements with the direct forces. The optical permittivity is from r²SCAN in VASP.", "check_against_measurements": {"summary": "Barriers for holes were compared with 18 photoemission values from three groups, mostly of simple oxides on GaN. A change of insulator within one group's values was 0.63 eV off, against 1.03 eV for predicting no change, but among the metal oxides alone it was hardly better than predicting no change. Barriers for electrons failed the same check (1.6 eV off, no better than no change), and oxynitrides, the interface's own dipole and the other properties are unchecked.", "properties": {"barrier for holes": {"bar": "missed, with an error in a change of 0.63 eV, where 0.5 was allowed and predicting no change gives 1.03", "least_change_taken_as_resolved": "0.65 eV"}}, "failed": {"barrier for electrons": "an error in a change of 1.63 eV, against a bar of 0.50 and 1.60 for predicting no change"}}, "known_limit": "Against 12 measured cases on GaN and SiC, ten of this method's conduction edges were within about 0.8 eV, as often high as low. MgO's was about 3 eV too low, and that of an oxide of Al and Ti 1.5 eV too high. So a change in the barrier for electrons between insulators was no better than predicting none.", "caveats": ["By our own rule, a cell is partly crystallised if its cations' strongest Bragg peak is over half a perfect crystal's. Glassy ones have 0.15 to 0.4 of it, and some lie between.", "The hybrid's gaps of these glasses can miss those of real films by about 2 eV either way. Silica's is 9.9 eV against a measured 8.9 (Afanas'ev and Stesmans, 2000), and MgO's barriers on GaN are 2.3 eV for holes and 0.1 for electrons, against a measured 1.2 and 2.8 (Supardan and colleagues, 2019)."], "quench_ps": 13.8, "partly_crystallised": false, "density_g_cm3": 3.957, "optical_permittivity_zz": 4.024, "gap_ev": {"r2scan": 3.618, "hse06": 4.658, "dielectric_dependent_pbe0": 5.413, "dielectric_dependent_pbe0_with_vibrations": null}, "cations": {"Nb": {"anions_around": 5.353, "median_bond_angstrom": 1.93}, "Sc": {"anions_around": 5.824, "median_bond_angstrom": 2.101}}, "largest_force_left_ev_angstrom": 0.038, "structure_from_learned_potential": {"lattice_angstrom": [[11.338, 0.0, 0.0], [0.0, 11.338, 0.0], [0.0, 0.0, 11.338]], "sites_fractional": [["O", 0.0821, 0.5284, 0.8497], ["Nb", 0.5939, 0.1757, 0.5558], ["Nb", 0.3916, 0.2945, 0.313], ["Nb", 0.6158, 0.6378, 0.1165], ["O", 0.2215, 0.0405, 0.7286], ["O", 0.9424, 0.0901, 0.0991], ["O", 0.8011, 0.5053, 0.8281], ["Nb", 0.4993, 0.9706, 0.3678], ["Nb", 0.2385, 0.8988, 0.6578], ["Sc", 0.0887, 0.148, 0.78], ["O", 0.4959, 0.1782, 0.4158], ["O", 0.5503, 0.991, 0.5292], ["Nb", 0.8378, 0.054, 0.7051], ["Sc", 0.3164, 0.539, 0.1122], ["O", 0.6904, 0.7116, 0.9545], ["O", 0.5865, 0.5811, 0.2699], ["O", 0.8568, 0.5234, 0.3648], ["O", 0.3339, 0.6284, 0.2761], ["Sc", 0.0169, 0.4738, 0.4928], ["O", 0.9511, 0.3243, 0.2309], ["Sc", 0.5727, 0.6682, 0.4195], ["Nb", 0.9206, 0.0044, 0.247], ["O", 0.866, 0.3736, 0.5493], ["O", 0.1384, 0.5041, 0.3611], ["O", 0.9692, 0.1533, 0.6428], ["O", 0.7087, 0.3463, 0.3257], ["O", 0.9213, 0.4572, 0.0492], ["O", 0.3007, 0.4457, 0.9504], ["O", 0.0113, 0.0665, 0.3839], ["Nb", 0.7726, 0.3842, 0.9365], ["O", 0.8467, 0.7316, 0.7501], ["O", 0.807, 0.1108, 0.2985], ["Sc", 0.7884, 0.7809, 0.5861], ["O", 0.1195, 0.2943, 0.0884], ["O", 0.5079, 0.2773, 0.2004], ["O", 0.1103, 0.8041, 0.6945], ["O", 0.493, 0.8132, 0.3689], ["Nb", 0.9582, 0.2532, 0.0756], ["O", 0.4795, 0.5623, 0.0411], ["O", 0.392, 0.8393, 0.6783], ["O", 0.0026, 0.8264, 0.3445], ["O", 0.5815, 0.0217, 0.2318], ["Sc", 0.2514, 0.2768, 0.9615], ["O", 0.1388, 0.8611, 0.94], ["O", 0.536, 0.9809, 0.8759], ["O", 0.4232, 0.6212, 0.5189], ["Nb", 0.1926, 0.9739, 0.0379], ["O", 0.9553, 0.9972, 0.8135], ["O", 0.7287, 0.7671, 0.4199], ["Nb", 0.7386, 0.4342, 0.4688], ["O", 0.8317, 0.8778, 0.2111], ["O", 0.6318, 0.3212, 0.8713], ["Sc", 0.1843, 0.039, 0.3502], ["O", 0.1613, 0.1115, 0.9516], ["O", 0.7785, 0.2835, 0.0963], ["O", 0.1202, 0.9801, 0.1904], ["O", 0.5602, 0.791, 0.1213], ["O", 0.7292, 0.9324, 0.6744], ["O", 0.3479, 0.9935, 0.3264], ["Nb", 0.5676, 0.1513, 0.8814], ["O", 0.9135, 0.2777, 0.9126], ["O", 0.3533, 0.9661, 0.0567], ["O", 0.2451, 0.2058, 0.3223], ["O", 0.6111, 0.7461, 0.6928], ["O", 0.2989, 0.3882, 0.1996], ["Sc", 0.8075, 0.4483, 0.204], ["Sc", 0.5509, 0.924, 0.7009], ["Sc", 0.4446, 0.6354, 0.6928], ["Sc", 0.5304, 0.9528, 0.0667], ["O", 0.7852, 0.6333, 0.1691], ["O", 0.9287, 0.8975, 0.5736], ["Nb", 0.2853, 0.5801, 0.4177], ["Sc", 0.9908, 0.8212, 0.8303], ["O", 0.6791, 0.5717, 0.5345], ["Nb", 0.7078, 0.6514, 0.812], ["O", 0.1872, 0.9368, 0.5059], ["Nb", 0.2267, 0.4801, 0.7555], ["O", 0.7564, 0.1371, 0.5513], ["O", 0.3876, 0.4378, 0.7332], ["Nb", 0.0439, 0.7971, 0.5], ["O", 0.4272, 0.2356, 0.9174], ["O", 0.9478, 0.6669, 0.5224], ["Sc", 0.1265, 0.3444, 0.2778], ["O", 0.0519, 0.3089, 0.4382], ["O", 0.1929, 0.7044, 0.4847], ["O", 0.6166, 0.3365, 0.5563], ["O", 0.3758, 0.4181, 0.4174], ["O", 0.1501, 0.5989, 0.093], ["O", 0.7401, 0.13, 0.8065], ["Sc", 0.8499, 0.7203, 0.3067], ["O", 0.2839, 0.6344, 0.7637], ["O", 0.1746, 0.2993, 0.8052], ["O", 0.6181, 0.1176, 0.0339], ["Sc", 0.6634, 0.1927, 0.2065], ["Sc", 0.4745, 0.4319, 0.8936], ["Nb", 0.026, 0.5771, 0.9926], ["O", 0.5294, 0.1325, 0.702], ["O", 0.9538, 0.7178, 0.9675], ["O", 0.6886, 0.4777, 0.045], ["O", 0.157, 0.4808, 0.6076], ["O", 0.5634, 0.5589, 0.8059], ["Sc", 0.9234, 0.1984, 0.4705]]}, "structure_after_r2scan": {"lattice_angstrom": [[11.315, 0.139, 0.011], [0.139, 11.303, -0.072], [0.011, -0.072, 11.262]], "sites_fractional": [["O", 0.0812, 0.5393, 0.854], ["Nb", 0.5943, 0.1762, 0.5557], ["Nb", 0.3931, 0.2913, 0.31], ["Nb", 0.6179, 0.6342, 0.1164], ["O", 0.2117, 0.0457, 0.7348], ["O", 0.9501, 0.0821, 0.0994], ["O", 0.8022, 0.5002, 0.8275], ["Nb", 0.5044, 0.9672, 0.3651], ["Nb", 0.2326, 0.9036, 0.6638], ["Sc", 0.0777, 0.1628, 0.7898], ["O", 0.5008, 0.1794, 0.4126], ["O", 0.5531, 0.9906, 0.5267], ["Nb", 0.8407, 0.0497, 0.7015], ["Sc", 0.315, 0.5393, 0.1122], ["O", 0.6908, 0.7065, 0.9528], ["O", 0.5904, 0.5772, 0.271], ["O", 0.8557, 0.5198, 0.367], ["O", 0.3312, 0.6286, 0.2769], ["Sc", 0.0143, 0.4743, 0.495], ["O", 0.9514, 0.3174, 0.2316], ["Sc", 0.5708, 0.6676, 0.4204], ["Nb", 0.9249, 0.9949, 0.247], ["O", 0.8641, 0.3742, 0.5535], ["O", 0.1357, 0.5058, 0.3628], ["O", 0.9675, 0.1536, 0.6442], ["O", 0.7128, 0.3412, 0.326], ["O", 0.9212, 0.4495, 0.0469], ["O", 0.3002, 0.4505, 0.9481], ["O", 0.014, 0.0688, 0.3832], ["Nb", 0.7773, 0.3777, 0.9339], ["O", 0.8466, 0.7287, 0.7488], ["O", 0.8088, 0.1035, 0.2978], ["Sc", 0.7841, 0.7843, 0.5866], ["O", 0.1198, 0.3004, 0.0887], ["O", 0.5106, 0.2743, 0.1972], ["O", 0.1026, 0.8078, 0.6901], ["O", 0.4893, 0.8101, 0.3637], ["Nb", 0.9636, 0.2452, 0.0753], ["O", 0.4807, 0.5594, 0.0428], ["O", 0.3879, 0.8429, 0.6817], ["O", 0.9997, 0.8366, 0.3448], ["O", 0.5855, 0.0178, 0.2284], ["Sc", 0.2555, 0.2812, 0.9657], ["O", 0.1433, 0.8625, 0.9349], ["O", 0.5383, 0.9815, 0.8742], ["O", 0.4205, 0.6226, 0.5188], ["Nb", 0.1956, 0.9749, 0.0364], ["O", 0.951, 0.9942, 0.8156], ["O", 0.7247, 0.7682, 0.4192], ["Nb", 0.7367, 0.4326, 0.4708], ["O", 0.8327, 0.8727, 0.2072], ["O", 0.6333, 0.3223, 0.8695], ["Sc", 0.1867, 0.0408, 0.352], ["O", 0.159, 0.117, 0.9575], ["O", 0.7839, 0.2773, 0.0911], ["O", 0.1281, 0.974, 0.1919], ["O", 0.56, 0.7878, 0.1209], ["O", 0.7247, 0.9341, 0.6769], ["O", 0.3531, 0.0, 0.3298], ["Nb", 0.5721, 0.1516, 0.8794], ["O", 0.9248, 0.2674, 0.9077], ["O", 0.3567, 0.9679, 0.0544], ["O", 0.2455, 0.207, 0.3188], ["O", 0.6099, 0.7475, 0.6904], ["O", 0.3011, 0.385, 0.1925], ["Sc", 0.8085, 0.4431, 0.2049], ["Sc", 0.5471, 0.926, 0.6992], ["Sc", 0.4414, 0.6409, 0.6939], ["Sc", 0.5352, 0.951, 0.0616], ["O", 0.7889, 0.6292, 0.1693], ["O", 0.9213, 0.9071, 0.575], ["Nb", 0.2827, 0.5804, 0.418], ["Sc", 0.99, 0.8187, 0.8352], ["O", 0.6794, 0.5731, 0.538], ["Nb", 0.7076, 0.6486, 0.808], ["O", 0.186, 0.9394, 0.5091], ["Nb", 0.2273, 0.483, 0.7577], ["O", 0.7564, 0.1354, 0.5474], ["O", 0.3868, 0.4382, 0.7305], ["Nb", 0.0413, 0.8036, 0.5018], ["O", 0.4309, 0.2401, 0.9192], ["O", 0.943, 0.6756, 0.5145], ["Sc", 0.1268, 0.3465, 0.2763], ["O", 0.0518, 0.3105, 0.4386], ["O", 0.1876, 0.7078, 0.4837], ["O", 0.6159, 0.3374, 0.557], ["O", 0.3734, 0.4175, 0.4139], ["O", 0.1418, 0.5915, 0.1023], ["O", 0.7395, 0.132, 0.8036], ["Sc", 0.8509, 0.7178, 0.3094], ["O", 0.282, 0.6389, 0.7665], ["O", 0.1748, 0.3058, 0.809], ["O", 0.6226, 0.1155, 0.0322], ["Sc", 0.6672, 0.1876, 0.2049], ["Sc", 0.4761, 0.4332, 0.8923], ["Nb", 0.0192, 0.5774, 0.9988], ["O", 0.5245, 0.1347, 0.7011], ["O", 0.9512, 0.7233, 0.9767], ["O", 0.6918, 0.4729, 0.0444], ["O", 0.1542, 0.4851, 0.6101], ["O", 0.5622, 0.5602, 0.8034], ["Sc", 0.9241, 0.1988, 0.4692]]}, "notes_on_the_results": {"why_null": "Values of dielectric_dependent_pbe0_with_vibrations that aren't known to be sound are left out."}, "run_times": ["r²SCAN and HSE06 on the channel's crystal in our DFT code (4 atoms): 11 s on 16 vCPUs (Intel Xeon).", "melt and quench of the insulator on the channel with PET-MAD, 10 runs (285 atoms): 1,416 to 2,450 s each on 16 vCPUs (AMD EPYC).", "r²SCAN relaxation of the stack in our DFT code, 10 runs (375 atoms): 530 to 1,144 s each on 16 vCPUs (AMD EPYC, Intel Xeon).", "melt, quench and vibrations of the glass with PET-MAD, on its energy's gradient, 6 runs (102 atoms): 2,615 to 4,634 s each on 4 vCPUs (AMD EPYC).", "r²SCAN relaxation of the glass in our DFT code, 6 runs (102 atoms): 114 to 971 s each on 16 vCPUs (AMD EPYC, Intel Xeon).", "levels of the glass in our DFT code, once with HSE06 and twice with dielectric-dependent PBE0, 6 runs (102 atoms): 189 to 408 s each on 16 vCPUs (AMD EPYC, Intel Xeon)."]}